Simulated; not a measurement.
{"formula": "LiNbO3", "space_group": "R3c", "property": "relaxed structure and ground state", "method": {"name": "vdW-DF3-opt2", "program": "VASP 6.6.1", "in_general": "The crystal is relaxed with density functional theory in VASP, a plane-wave PAW code, using vdW-DF3-opt2, a nonlocal van der Waals functional, with spin. DFT starts from a learned potential's guess (PET-MAD or PET-OMat) where that lies near the starting structure, and from the starting structure too where the guess goes far. A few collinear magnetic orders are tried wherever a moment survives, and the relaxation keeps the starting symmetry unless such an order lowers it. All this is at 0 K, for perfectly ordered crystals, without zero-point energy, spin–orbit coupling or a Hubbard U. VASP gives the energies, forces and stresses, and our own optimiser moves the atoms and the cell, with the stress corrected for the finite cutoff."}, "structure": {"cell": {"a": 5.139, "c": 13.888}, "sites": [["Li", "6a", 0, 0, 0], ["Nb", "6a", 0, 0, 0.2184], ["O", "18b", 0.0432, 0.3437, 0.2825]], "relaxed_in": "vdW-DF3-opt2", "starting_structure": "a measured one from the Crystallography Open Database", "before_relaxation": {"space_group": "R3c", "cell": {"a": 5.151, "c": 13.865}, "sites": [["Li", "6a", 0, 0, 0], ["Nb", "6a", 0, 0, 0.2171], ["O", "18b", 0.0478, 0.3428, 0.2812]]}}, "values": {"volume_Å3_per_atom": 10.59, "density_g_per_cm3": 4.64, "formation_energy_eV_per_atom": -2.763, "band_gap_eV": 3.49, "least_direct_gap_eV": 3.54, "magnetic_order": "none"}, "measured": ["Measured at 300 K: a = 5.151 Å and c = 13.865 Å (Boysen and Altorfer, Acta Crystallographica B, 1994; COD 2101175). The relaxed volume is 0.3% smaller. In the measured cell, the relaxed fractional coordinates put every atom within 0.03 Å of its measured place."], "notes_on_the_results": {"notes": ["Relaxed LiNbO₃: space group R3c, 10 atoms in the primitive cell, 10.59 Å³ per atom, 4.64 g/cm³", "Neighbours: Li has 6 O (3 at 2.03 and 3 at 2.26 Å) [LiO₆ octahedron, uneven bonds, angles 75 to 109°]. Nb has 6 O (3 at 1.89 and 3 at 2.13 Å) [NbO₆ octahedron, uneven bonds, angles 80 to 100°]. O has 2 Nb at 1.89 and 2.13 Å and 2 Li at 2.03 and 2.26 Å. The shortest Li–Nb distance is 3.03 Å, Li–Li 3.76 Å and Nb–Nb 3.76 Å.", "Formation energy: −2.763 eV per atom, from bcc Li (space group Im-3m), bcc Nb (space group Im-3m) and O₂ molecules.", "Magnetism: no moments survive from a start with parallel spins.", "Band gap (vdW-DF3-opt2): 3.49 eV, indirect, from a point near k = (0, 0, 0.43) to a point near k = (0.22, 0.39, 1). The least direct gap is 3.54 eV, at Γ. Here k is in the reciprocal axes of the conventional cell."]}, "run_times": {"this_calculation": ["VASP, vdW-DF3-opt2 single point, 2 runs (10 atoms): 50 s (4×4×4 k-mesh, spin-polarised, light settings) and 61 s (6×6×6 k-mesh) on 16 vCPUs.", "The learned potential PET-OMat, finite-difference Hessian to precondition DFT's relaxation (10 atoms): 11 s on 4 vCPUs (Intel Xeon).", "VASP, vdW-DF3-opt2 relaxation (10 atoms, 4×4×4 k-mesh, 3 steps): 65 s on 16 vCPUs (Intel Xeon).", "VASP, vdW-DF3-opt2 single point with band energies (10 atoms, 108 k-points, bands at 96 k-points): 71 s on 16 vCPUs (Intel Xeon).", "Together these used 67 vCPU-minutes."]}}